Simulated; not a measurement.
{"formula": "Hf2PdGe2", "space_group": "C2/m", "property": "relaxed structure and formation energy", "method": {"name": "r²SCAN", "program": "dft", "known_error": "On alloys and other crystals with few anions or none in our tests, it missed measured formation enthalpies by 0.05 eV per atom and volumes by 1.5% on average. Its competing phases and elements may have used any of our builds. Put on one zero, their energies agreed within 0.13 meV per atom in nine of ten, but about one magnetic run in fifty ended in another state."}, "notes": ["A learned potential took the relaxation's first steps, and DFT finished it. No distortion of lower symmetry was looked for, except any that an order of spins or orbitals brings, so the crystal may be unstable against one.", "The values with spin–orbit coupling rest on a further run, with no atom moved. All the others leave it out.", "The hull is built from a list of measured and predicted phases of these elements, in the same method. Most of those were relaxed by a learned potential and then loosely by DFT, which in a few left the potential's cell as it was.", "In our tests the cohesive energies of 22 transition metals missed by 0.4 eV per atom on average, and a compound carries its elements' errors in proportion.", "The states at the Fermi level are averaged over about 0.1 eV.", "A label such as Hf1 counts that element's sites, in the structure's order.", "The formation energy is relative to hcp Hf, fcc Pd (ferromagnetic in r²SCAN, unlike the real metal; the moments lower that metal by about 10 meV per Pd atom) and diamond Ge.", "Our list of phases has no other structure of this formula, so none was compared."], "structure": {"cell": {"a": 10.329, "b": 3.987, "c": 9.585, "beta": 117.64}, "sites": [["Hf", "4i", 0.0109, 0, 0.1835], ["Hf", "4i", 0.1907, 0, 0.6008], ["Pd", "4i", 0.2878, 0, 0.1459], ["Ge", "4i", 0.366, 0, 0.9289], ["Ge", "4i", 0.4676, 0, 0.6124]], "relaxed_in": "r²SCAN", "before_relaxation": {"source": "a calculated one from the Alexandria database", "space_group": "C2/m", "cell": {"a": 10.363, "b": 4.017, "c": 9.626, "beta": 117.4}, "sites": [["Hf", "4i", 0.0106, 0, 0.1835], ["Hf", "4i", 0.19, 0, 0.6011], ["Pd", "4i", 0.2888, 0, 0.1483], ["Ge", "4i", 0.3655, 0, 0.9291], ["Ge", "4i", 0.4652, 0, 0.6117]]}}, "values": {"formation_energy_eV_per_atom": -0.723, "energy_above_hull_meV_per_atom": 69, "cohesive_energy_eV_per_atom": 5.64, "band_gap_eV": 0.0, "states_at_fermi_level_per_eV_per_atom": 0.44, "unenhanced_sommerfeld_coefficient_mJ_per_K2_per_mol_of_atoms": 1.03, "density_g_per_cm3": 11.56, "volume_Å3_per_atom": 17.48, "magnetic_order": "none", "formation_energy_with_spin_orbit_eV_per_atom": -0.721, "band_gap_with_spin_orbit_eV": 0.0, "states_at_fermi_level_with_spin_orbit_per_eV_per_atom": 0.44, "dimensions_of_bonding": 3, "is_polar": false, "nearest_neighbours_Å": {"Pd–Ge": 2.44, "Hf–Ge": 2.73}, "neighbours": {"Hf1": "6 Ge (2 at 2.73, 2 at 2.83 and 2 at 2.96 Å), 4 Pd (2 at 2.94, 1 at 3.04 and 1 at 3.23 Å) and 5 Hf at 3.42 to 3.55 Å [1 more Ge at 3.52 Å]", "Hf2": "6 Ge (2 at 2.78, 2 at 2.81 and 2 at 3.09 Å), 2 Pd at 3.07 Å and 7 Hf at 3.38 to 3.55 Å", "Pd": "4 Ge (2 at 2.44, 1 at 2.51 and 1 at 2.56 Å), 6 Hf at 2.94 to 3.23 Å and 2 Pd at 3.22 Å", "Ge1": "3 Pd (2 at 2.44 and 1 at 2.56 Å), 1 Ge at 2.45 Å and 5 Hf (1 at 2.81, 2 at 2.83 and 2 at 2.96 Å)", "Ge2": "1 Pd at 2.51 Å, 1 Ge at 2.54 Å and 7 Hf at 2.73 to 3.09 Å"}, "lowest_mixture_of_other_formulas": [{"formula": "HfPdGe", "space_group": "Pnma", "share_of_atoms": 0.6, "formation_energy_eV_per_atom": -0.859, "structure_is_by_analogy": true}, {"formula": "Hf5Ge4", "space_group": "Pnma", "share_of_atoms": 0.3, "formation_energy_eV_per_atom": -0.763, "structure_is_from": "the Materials Project"}, {"formula": "HfGe2", "space_group": "Cmcm", "share_of_atoms": 0.1, "formation_energy_eV_per_atom": -0.479, "structure_is_from": "the Materials Project"}], "energy_above_that_mixture_meV_per_atom": 69}, "notes_on_the_results": {"notes": ["No lower state came from starting with parallel or opposed spins."]}, "run_times": {"relaxation_and_ground_state": ["The learned potential PET-MAD, first guess at the structure, which DFT may not use (10 atoms): 16 s on 4 vCPUs (AMD EPYC).", "r²SCAN single point, 2 runs (10 atoms): 21 s (200 k-points, light settings) and 44 s (64 k-points, spin-polarised) on 4 vCPUs (Intel Xeon).", "r²SCAN single point, 9 runs: from 6 s (10 atoms, 200 k-points, spin-polarised, light settings) to 35 s (20 atoms, 100 k-points, spin-polarised, light settings) on 16 vCPUs, summing to 3.1 min.", "r²SCAN relaxation (10 atoms, 240 k-points, 6 steps): 24 s on 16 vCPUs (Intel Xeon).", "r²SCAN single point with band energies (10 atoms, 288 k-points, bands at 346 k-points): 40 s on 16 vCPUs (Intel Xeon).", "r²SCAN single point with density of states (10 atoms, 135 k-points, 1,080-point k-mesh for the density of states): 9 s on 16 vCPUs (AMD EPYC).", "r²SCAN+SOC single point with density of states (10 atoms, 135 k-points, 1,080-point k-mesh for the density of states): 98 s on 16 vCPUs (Intel Xeon).", "Together these used 1.7 vCPU-hours."]}}